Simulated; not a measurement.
{"material": "AlN with Be on 16.7% of the cation sites and Si on 16.7% of the cation sites, stress-free", "series": ["AlN with 8 X on cation sites and 8 Si on cation sites, in a cell of 48 formula units, stress-free: the element X changes", "AlN with 8 Be on cation sites and 8 X on cation sites, in a cell of 48 formula units, stress-free: the element X changes", "AlN with n Be on cation sites and n Si on cation sites, in a cell of 48 formula units, stress-free: the number n changes"], "method": "Plane-wave PAW DFT in our DFT code, with static nuclei, in a neutral periodic cell of 48 formula units, Al32Be8Si8N48. Structures were searched with the learned potential PET-MAD, which also proposed the steps, and relaxed on r²SCAN+rVV10's forces at the k-point (¼, ¼, ¼). Values in r²SCAN, PBEsol and LDA are each relaxed again in that functional, on its own lattice, and HSE06's are single points on the r²SCAN+rVV10 structures. Energies, gaps and charges are taken on four k-points that include Γ, after a search for lower electronic states, which also tries spin in the main method, and in the others if the gap is narrow. A gap is between the last filled and the first empty level there, a defect's included. The smooth cutoff is centred at 570 eV, or 510 eV in HSE06. The cell's size and c/a are free, and it keeps its hexagonal or cubic shape. The cations are in one fixed quasi-random arrangement. Coordinations are Hoppe's effective ones, with their weighted bond lengths. The layered structure is the wurtzite's own cell, relaxed with each column's mean buckling held at zero, so it needn't be a minimum. Rock salt and zinc blende have a quasi-random arrangement of their own. Two cells' levels are lined up by the mean electrostatic potential at their N atoms. There is no vibrational, surface or interface energy.", "known_errors": ["The checks against measurements give mean differences, for r²SCAN+rVV10 unless another method is named. Our marks were set beforehand. A value's is in brackets, and changes between compositions or stresses have to be within 50% of their size, with 80% going the right way.", "The lattice constant a, against AlScN and GaScN films: 0.8% off on 13 values (mark 1%); the changes are 31% off; 9 of 9 go the right way. This met our marks.", "The ratio c/a, against AlScN, AlBN, GaScN and ZnMgO films: 0.9% off on 20 values (mark 1.5%); the changes are 33% off; 12 of 12 go the right way. This met our marks.", "The HSE06 gap, against AlScN, AlBN, AlYN and ZnMgO films: 12% off on 13 values (mark 10%); the changes are 39% off; 7 of 8 go the right way. This missed our marks.", "The dopant's share past which rock salt is lower than wurtzite, against where it first appears in films: 33% off on 4 values (mark 25%). This missed our marks. It's 49% against 35 to 40% in AlScN, 37% against 58% in ZnMgO, and 19% against 30% in AlCrN.", "Other dopants weren't checked, nor the effects of vacancies or strain.", "VASP's r²SCAN+rVV10 differs by 1% on 7 energies (of 339 meV per formula unit on average).", "In undoped crystals, on 33 energies (of 350 meV per formula unit on average), the differences from the RPA are 3% for r²SCAN+rVV10, 5% for r²SCAN, 9% for PBEsol, 6% for LDA and 4% for HSE06.", "A doped cell's stress-free phases are searched twice, the second time harder. So a lower form may remain.", "Another quasi-random arrangement of the dopants changed 36 energies between phases by 5% on average, and 27 meV per formula unit at most."], "energy_over_the_wurtzite_phase_meV_per_formula_unit": {"layered hexagonal (held flat)": {"r²SCAN+rVV10": 307.6, "r²SCAN": 315.5, "PBEsol": 267.4, "LDA": 268.3, "HSE06": 302.9, "methods_agree_on_the_sign": "yes"}, "rock salt": {"r²SCAN+rVV10": 464.7, "r²SCAN": 502.2, "PBEsol": 354.1, "LDA": 343.8, "HSE06": 448.4, "methods_agree_on_the_sign": "yes"}, "zinc blende": {"r²SCAN+rVV10": 10.0, "r²SCAN": 10.6, "PBEsol": 8.7, "LDA": 8.3, "HSE06": 13.9, "methods_agree_on_the_sign": "yes"}}, "lowest_of_these": {"r²SCAN+rVV10": "wurtzite", "r²SCAN": "wurtzite", "PBEsol": "wurtzite", "LDA": "wurtzite", "HSE06": "wurtzite"}, "changes": {"from": "AlN, stress-free", "the layered hexagonal (held flat) phase's energy over the wurtzite phase's, in meV per formula unit": {"r²SCAN+rVV10": 90.2, "r²SCAN": 88.1, "PBEsol": 82.7, "LDA": 87.1, "HSE06": 87.0, "methods_agree_on_the_sign": "yes"}, "the rock salt phase's energy over the wurtzite phase's, in meV per formula unit": {"r²SCAN+rVV10": 163.8, "r²SCAN": 160.0, "PBEsol": 145.4, "LDA": 149.8, "HSE06": 158.0, "methods_agree_on_the_sign": "yes"}, "the zinc blende phase's energy over the wurtzite phase's, in meV per formula unit": {"r²SCAN+rVV10": -37.9, "r²SCAN": -37.7, "PBEsol": -35.8, "LDA": -36.8, "HSE06": -38.4, "methods_agree_on_the_sign": "yes"}, "the wurtzite phase's gap, in eV": {"r²SCAN+rVV10": -0.48, "r²SCAN": -0.48, "PBEsol": -0.43, "LDA": -0.58, "HSE06": -0.43, "methods_agree_on_the_sign": "yes"}, "the wurtzite phase's last filled and first empty levels, in eV": {"HSE06": [0.82, 0.39]}}, "phases": {"wurtzite": {"search": "PET-MAD relaxed 51 starts, of which 50 kept this phase, and r²SCAN+rVV10 refined 2.", "r²SCAN+rVV10": {"a_A": 3.038, "c_A": 4.872, "c_over_a": 1.603, "mean_u": 0.3804, "least_and_most_buckling_of_a_column_A": [0.51, 0.71], "volume_per_cation_site_A3": 19.47, "by_element": {"Al": {"coordination": 3.9, "bond_A": 1.875, "bader_charge_e": 2.5}, "Be": {"coordination": 3.6, "bond_A": 1.78, "bader_charge_e": 1.73}, "Si": {"coordination": 3.9, "bond_A": 1.761, "bader_charge_e": 3.16}, "N": {"coordination": 3.8, "bond_A": 1.836, "bader_charge_e": -2.48}}}, "r²SCAN": {"a_A": 3.043, "c_A": 4.878}, "PBEsol": {"a_A": 3.045, "c_A": 4.879}, "LDA": {"a_A": 3.021, "c_A": 4.84}, "gap_eV": {"r²SCAN+rVV10": 4.41, "r²SCAN": 4.42, "PBEsol": 3.68, "LDA": 3.84, "HSE06": 5.2}}, "layered hexagonal (held flat)": {"r²SCAN+rVV10": {"a_A": 3.203, "c_A": 4.157, "c_over_a": 1.298, "mean_u": 0.5, "least_and_most_buckling_of_a_column_A": [0.0, 0.0], "volume_per_cation_site_A3": 18.46, "by_element": {"Al": {"coordination": 4.5, "bond_A": 1.923, "bader_charge_e": 2.53}, "Be": {"coordination": 3.2, "bond_A": 1.777, "bader_charge_e": 1.75}, "Si": {"coordination": 4.1, "bond_A": 1.797, "bader_charge_e": 3.17}, "N": {"coordination": 4.2, "bond_A": 1.876, "bader_charge_e": -2.51}}}, "r²SCAN": {"a_A": 3.205, "c_A": 4.165}, "PBEsol": {"a_A": 3.216, "c_A": 4.152}, "LDA": {"a_A": 3.192, "c_A": 4.111}, "gap_eV": {"r²SCAN+rVV10": 3.47, "r²SCAN": 3.51, "PBEsol": 2.77, "LDA": 2.8, "HSE06": 4.16}, "last_filled_and_first_empty_levels'_shifts_from_the_wurtzite_phase_eV": {"HSE06": [0.93, -0.11]}}, "rock salt": {"search": "PET-MAD relaxed 67 starts, of which 67 kept this phase, and r²SCAN+rVV10 refined 5.", "r²SCAN+rVV10": {"a_A": 3.978, "volume_per_cation_site_A3": 15.73, "by_element": {"Al": {"coordination": 5.9, "bond_A": 1.998, "bader_charge_e": 2.55}, "Si": {"coordination": 5.9, "bond_A": 1.91, "bader_charge_e": 3.18}, "Be": {"coordination": 3.9, "bond_A": 1.847, "bader_charge_e": 1.75}, "N": {"coordination": 5.5, "bond_A": 1.961, "bader_charge_e": -2.52}}}, "r²SCAN": {"a_A": 3.983}, "PBEsol": {"a_A": 3.984}, "LDA": {"a_A": 3.951}, "gap_eV": {"r²SCAN+rVV10": 4.62, "r²SCAN": 4.62, "PBEsol": 3.8, "LDA": 3.93, "HSE06": 5.29}, "last_filled_and_first_empty_levels'_shifts_from_the_wurtzite_phase_eV": {"HSE06": [0.24, 0.34]}}, "zinc blende": {"search": "PET-MAD relaxed 51 starts, of which 51 kept this phase, and r²SCAN+rVV10 refined 2.", "r²SCAN+rVV10": {"a_A": 4.271, "volume_per_cation_site_A3": 19.48, "by_element": {"Al": {"coordination": 3.9, "bond_A": 1.876, "bader_charge_e": 2.49}, "Si": {"coordination": 3.9, "bond_A": 1.762, "bader_charge_e": 3.15}, "Be": {"coordination": 3.8, "bond_A": 1.797, "bader_charge_e": 1.73}, "N": {"coordination": 3.9, "bond_A": 1.84, "bader_charge_e": -2.48}}}, "r²SCAN": {"a_A": 4.276}, "PBEsol": {"a_A": 4.279}, "LDA": {"a_A": 4.246}, "gap_eV": {"r²SCAN+rVV10": 3.37, "r²SCAN": 3.42, "PBEsol": 2.68, "LDA": 2.7, "HSE06": 4.05}, "last_filled_and_first_empty_levels'_shifts_from_the_wurtzite_phase_eV": {"HSE06": [-0.35, -1.49]}}}, "r²SCAN+rVV10_structure_of_the_wurtzite_phase": {"cell_A": [[9.115, 0.0, 0.0], [0.0, 10.525, 0.0], [0.0, 0.0, 9.743]], "fractional_positions": {"Al": "0.9959 0.9912 0.9985; 0.1721 0.2456 0.0001; 0.0061 0.1698 0.2497; 0.0022 0.9970 0.5018; 0.1752 0.2437 0.5045; 0.0059 0.1645 0.7502; 0.1733 0.4155 0.7458; 0.9977 0.6671 0.2425; 0.1726 0.9203 0.2486; 0.0073 0.4999 0.4986; 0.0025 0.6674 0.7509; 0.1771 0.9198 0.7469; 0.3312 0.1646 0.2474; 0.4931 0.4158 0.2474; 0.4922 0.2453 0.5101; 0.3330 0.5010 0.9945; 0.4993 0.7574 0.9896; 0.4967 0.9229 0.2480; 0.4957 0.7579 0.5063; 0.4932 0.9244 0.7556; 0.8338 0.2473 0.9972; 0.6631 0.1661 0.2457; 0.6608 0.0016 0.4999; 0.8337 0.2469 0.5019; 0.6575 0.1688 0.7522; 0.8328 0.4171 0.7481; 0.6664 0.5018 0.9930; 0.8284 0.9191 0.2447; 0.6617 0.4990 0.5058; 0.8332 0.7537 0.5009; 0.6607 0.6660 0.7533; 0.8278 0.9158 0.7598", "Be": "0.1737 0.4106 0.2544; 0.3495 0.0045 0.0030; 0.3422 0.0053 0.5097; 0.3376 0.1667 0.7500; 0.4992 0.4113 0.7459; 0.3377 0.6663 0.7436; 0.6609 0.9932 0.0044; 0.8109 0.7602 0.0047", "Si": "0.0039 0.4997 0.0018; 0.1729 0.7485 0.9928; 0.1661 0.7525 0.5026; 0.4969 0.2463 0.9928; 0.3319 0.6605 0.2477; 0.3316 0.4969 0.5062; 0.8362 0.4173 0.2498; 0.6665 0.6660 0.2512", "N": "0.0012 0.9990 0.1923; 0.1686 0.2601 0.1925; 0.0023 0.1665 0.4415; 0.1778 0.4198 0.4383; 0.9996 0.9956 0.6938; 0.1730 0.2487 0.6950; 0.0012 0.1627 0.9441; 0.1589 0.4205 0.9425; 0.9942 0.4954 0.1863; 0.1776 0.7433 0.1818; 0.0095 0.6707 0.4371; 0.1695 0.9045 0.4410; 0.0012 0.5002 0.6882; 0.1724 0.7460 0.6794; 0.0128 0.6601 0.9503; 0.1658 0.9028 0.9416; 0.3324 0.0001 0.1806; 0.4990 0.2535 0.1784; 0.3352 0.1589 0.4372; 0.4889 0.4225 0.4398; 0.3341 0.0100 0.6857; 0.4933 0.2568 0.6969; 0.3420 0.1662 0.9419; 0.4990 0.4097 0.9427; 0.3272 0.5064 0.1913; 0.4975 0.7361 0.1967; 0.3235 0.6618 0.4337; 0.4929 0.9186 0.4391; 0.3383 0.5057 0.6827; 0.4927 0.7493 0.6944; 0.3274 0.6691 0.9351; 0.4997 0.9245 0.9480; 0.6644 0.0015 0.1861; 0.8327 0.2618 0.1929; 0.6639 0.1722 0.4377; 0.8354 0.4202 0.4297; 0.6659 0.0016 0.6907; 0.8339 0.2498 0.6932; 0.6598 0.1717 0.9468; 0.8451 0.4230 0.9444; 0.6741 0.5027 0.1965; 0.8205 0.7442 0.1912; 0.6638 0.6659 0.4317; 0.8315 0.9177 0.4380; 0.6619 0.4967 0.6943; 0.8324 0.7470 0.6907; 0.6683 0.6688 0.9455; 0.8233 0.9109 0.9507"}}, "run_times": ["one phase's search with PET-MAD, and its r²SCAN+rVV10 relaxations in our DFT code, 6 runs (96 atoms): 142 to 370 s each on 4 vCPUs (AMD EPYC).", "one route's r²SCAN+rVV10 relaxations and elastic bands in our DFT code, with starts and steps from PET-MAD (96 atoms): 651 s on 4 vCPUs (AMD EPYC).", "r²SCAN+rVV10 single points in our DFT code, with a search for lower electronic states and Bader charges (96 atoms): 124 s on 16 vCPUs (AMD EPYC).", "the phases, bands and saddle relaxed again in r²SCAN, in our DFT code, with steps from PET-MAD (96 atoms): 343 s on 8 vCPUs (AMD EPYC 9755).", "r²SCAN single points in our DFT code, with a search for lower electronic states (96 atoms): 81 s on 8 vCPUs (AMD EPYC 9755).", "the phases, bands and saddle relaxed again in PBEsol, in our DFT code, with steps from PET-MAD (96 atoms): 362 s on 8 vCPUs (AMD EPYC 9755).", "PBEsol single points in our DFT code, with a search for lower electronic states (96 atoms): 62 s on 8 vCPUs (AMD EPYC 9755).", "the phases, bands and saddle relaxed again in LDA, in our DFT code, with steps from PET-MAD (96 atoms): 310 s on 8 vCPUs (AMD EPYC 9755).", "LDA single points in our DFT code, with a search for lower electronic states (96 atoms): 43 s on 8 vCPUs (AMD EPYC 9755).", "HSE06 single points in our DFT code, with a search for lower electronic states (96 atoms): 29 s on one H100."]}